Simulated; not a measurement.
{"formula": "Sr4RhZn3", "space_group": "Pmm2", "property": "relaxed structure and formation energy", "method": {"name": "r²SCAN", "program": "dft", "known_error": "On alloys and other crystals with few anions or none in our tests, it missed measured formation enthalpies by 0.05 eV per atom and volumes by 1.5% on average. Its competing phases and elements may have used any of our builds. Put on one zero, their energies agreed within 0.13 meV per atom in nine of ten, but about one magnetic run in fifty ended in another state."}, "notes": ["A learned potential took the relaxation's first steps, and DFT finished it. No distortion of lower symmetry was looked for, except any that an order of spins or orbitals brings, so the crystal may be unstable against one.", "The hull is built from a list of measured and predicted phases of these elements, in the same method. Most of those were relaxed by a learned potential and then loosely by DFT, which in a few left the potential's cell as it was.", "In our tests the cohesive energies of 22 transition metals missed by 0.4 eV per atom on average, and a compound carries its elements' errors in proportion.", "The states at the Fermi level are averaged over about 0.1 eV.", "A label such as Sr1 counts that element's sites, in the structure's order.", "The formation energy is relative to fcc Sr (ferromagnetic in r²SCAN, unlike the real metal; the moments lower that metal by about 8 meV per Sr atom), fcc Rh and hcp Zn.", "Our list of phases has no other structure of this formula, so none was compared."], "values": {"formation_energy_eV_per_atom": -0.262, "energy_above_hull_meV_per_atom": 25, "cohesive_energy_eV_per_atom": 2.39, "band_gap_eV": 0.0, "states_at_fermi_level_per_eV_per_atom": 0.6, "unenhanced_sommerfeld_coefficient_mJ_per_K2_per_mol_of_atoms": 1.43, "density_g_per_cm3": 4.53, "volume_Å3_per_atom": 29.77, "magnetic_order": "none", "dimensions_of_bonding": 3, "is_polar": true, "nearest_neighbours_Å": {"Rh–Zn": 2.52, "Zn–Zn": 2.57, "Sr–Rh": 3.09, "Sr–Zn": 3.18}, "neighbours": {"Sr1": "6 Zn (2 at 3.36 and 4 at 3.40 Å), 1 Rh at 3.39 Å and 4 Sr at 3.98 Å", "Sr2": "2 Rh at 3.09 Å, 5 Zn (4 at 3.31 and 1 at 3.77 Å) and 6 Sr (2 at 3.81 and 4 at 4.17 Å)", "Sr3": "7 Zn (2 at 3.29, 4 at 3.37 and 1 at 3.57 Å) and 6 Sr (4 at 4.17 and 2 at 4.18 Å)", "Sr4": "3 Zn (2 at 3.18 and 1 at 3.55 Å), 4 Rh at 3.35 Å and 6 Sr (2 at 3.81 and 4 at 3.98 Å)", "Rh": "2 Zn at 2.52 Å (124° apart) and 7 Sr (2 at 3.09, 4 at 3.35 and 1 at 3.39 Å)", "Zn1 and Zn3": "2 Zn at 2.57 Å (120° apart) and 7 Sr at 3.29 to 3.77 Å", "Zn2": "2 Rh at 2.52 Å (124° apart) and 7 Sr (2 at 3.18, 4 at 3.31 and 1 at 3.57 Å)"}, "lowest_mixture_of_other_formulas": [{"formula": "SrZn", "space_group": "Pnma", "share_of_atoms": 0.5, "formation_energy_eV_per_atom": -0.201, "structure_is_from": "the Materials Project"}, {"formula": "Sr2RhZn", "space_group": "R3m", "share_of_atoms": 0.5, "formation_energy_eV_per_atom": -0.373, "structure_is_from": "Alexandria"}], "energy_above_that_mixture_meV_per_atom": 25}, "structure": {"cell": {"a": 4.446, "b": 4.582, "c": 11.69}, "sites": [["Sr", "1a", 0, 0, 0], ["Sr", "1b", 0, 0.5, 0.4675], ["Sr", "1c", 0.5, 0, 0.6971], ["Sr", "1d", 0.5, 0.5, 0.2031], ["Rh", "1a", 0, 0, 0.2901], ["Zn", "1b", 0, 0.5, 0.7896], ["Zn", "1c", 0.5, 0, 0.3913], ["Zn", "1d", 0.5, 0.5, 0.8993]], "relaxed_in": "r²SCAN", "before_relaxation": {"source": "a calculated one from the Alexandria database", "space_group": "Pmm2", "cell": {"a": 4.529, "b": 4.537, "c": 11.738}, "sites": [["Sr", "1a", 0, 0, 0], ["Sr", "1b", 0, 0.5, 0.4676], ["Sr", "1c", 0.5, 0, 0.6964], ["Sr", "1d", 0.5, 0.5, 0.2019], ["Rh", "1a", 0, 0, 0.2869], ["Zn", "1b", 0, 0.5, 0.7864], ["Zn", "1c", 0.5, 0, 0.3914], ["Zn", "1d", 0.5, 0.5, 0.9003]]}}, "notes_on_the_results": {"notes": ["The relaxed crystal is itself among the listed phases, one from Alexandria.", "No lower state came from starting with parallel spins."]}, "run_times": {"relaxation_and_ground_state": ["The learned potential PET-MAD, first guess at the structure, which DFT may not use (8 atoms): 9 s on 4 vCPUs (AMD EPYC).", "r²SCAN single point, 5 runs (8 atoms): from 14 s (128 k-points, light settings) to 47 s (36 k-points, spin-polarised) on 4 vCPUs (AMD EPYC), summing to 2.6 min.", "r²SCAN relaxation (8 atoms, 168 k-points, 5 steps): 12 s on 16 vCPUs (AMD EPYC).", "r²SCAN single point with band energies (8 atoms, 196 k-points, bands at 186 k-points): 18 s on 16 vCPUs (AMD EPYC).", "Together these used 19 vCPU-minutes."]}}